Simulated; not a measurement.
{"formula": "RbAgAuBr6", "space_group": "P1", "property": "refractive index and optical absorption", "method": {"name": "r²SCAN+rVV10 by independent particles, moved to HSE06's gap, without excitons, local fields, phonons or spin–orbit coupling", "program": "dft", "known_error": "We have no test on magnets, and in our tests on 54 other crystals with direct gaps over 1.2 eV, it missed the refractive index measured below the gap by 3% on average."}, "notes": ["In a magnet one shift for all transitions is crude, and those within an ion's own shell, which colour many such crystals, are missing. If p, d or f levels of Au form a band edge, spin–orbit coupling mixes them, which can brighten a weak or forbidden transition, though not one that parity forbids, and can shrink the spread between polarisations.", "The onsets share the error of HSE06's gap. We have no test on such magnets, and in our tests on 44 magnetic insulators of 3d metals HSE06 missed the measured gap by 0.7 eV on average.", "Coordinates of k are in the reciprocal axes of the conventional cell.", "The remaining notes are on the crystal's structure and ground state.", "r²SCAN+rVV10 can choose the wrong magnetic order, or give one to a crystal that really has none."], "caution": "Some of these results are doubtful; see the notes after them.", "structure": {"cell": {"a": 6.516, "b": 7.033, "c": 7.461, "alpha": 85.12, "beta": 102.17, "gamma": 116.44}, "sites": [["Rb", "1a", 0, 0, 0], ["Ag", "1a", 0.7783, 0.3787, 0.2506], ["Au", "1a", 0.4267, 0.4544, 0.5515], ["Br", "1a", 0.1573, 0.5938, 0.1414], ["Br", "1a", 0.408, 0.1488, 0.393], ["Br", "1a", 0.4561, 0.7416, 0.7303], ["Br", "1a", 0.5789, 0.1836, -0.058], ["Br", "1a", 0.821, 0.6751, 0.4878], ["Br", "1a", 1.0227, 0.2402, 0.5873]], "relaxed_in": "r²SCAN+rVV10", "starting_structure": "a calculated one from the Alexandria database"}, "values": {"refractive_index_at_long_wavelengths": 2.38, "electronic_permittivity": 5.64, "refractive_index_at_589_nm": 2.36, "refractive_index_at_589_nm_by_polarisation": {"at 42° from c": 1.81, "at 21° from a": 2.41, "at 37° from b": 2.76}, "birefringence_at_long_wavelengths": 0.866, "birefringence_at_589_nm": 0.951, "abbe_number": null, "onset_of_direct_absorption_at_1_per_μm_eV": 1.37, "onset_above_band_gap_eV": 0.35, "onset_of_direct_absorption_at_10_per_μm_eV": 1.54, "direct_absorption_at_589_nm_per_μm": 15, "efficiency_of_an_ideal_solar_cell_0.5_μm_thick_by_direct_absorption_percent": 22.5}, "ground_state": {"method": "r²SCAN+rVV10", "program": "dft", "energy_above_hull_meV_per_atom": 82, "magnetic_order": "ferromagnetic", "kind_of_order_is_decided_in_this_method": false}, "notes_on_the_results": {"notes": ["Every transition is moved up by 0.63 eV, which makes the least direct gap 1.37 eV, as in HSE06. The band gap in HSE06 is 1.03 eV, and without a phonon or the flip of a spin nothing is absorbed between the two.", "The transition across r²SCAN+rVV10's least direct gap, at the zone-boundary point k = (0.5, 0, −0.5), is weak: its Kane energy 2|p|²/m is 0.27 eV, as a mean over polarisations. No transition at that point up to 3.0 eV higher has a mean Kane energy of 1 eV.", "Some polarisation reaches 1 per μm at 1.37 eV, and at 1.50 eV all of them do, a spread of 0.13 eV. The first polarisation lies at 23° from b and the last at 47° from c, 80° apart.", "Up to 8 eV, the mean ε₂, smoothed by 0.1 eV, has peaks of 5.6 at 1.8 eV, 4.1 at 2.8 eV and 2.6 at 4.7 eV.", "Light of 589 nm lies above the direct gap, so the index there is the real part of a complex one, which we haven't tested and which can change fast with the wavelength. The mean index rises by 0.3637 from 656 to 486 nm, for an Abbe number of 3.7, which doesn't count, since the crystal absorbs at or near those wavelengths.", "Sunlight (AM1.5G) offers 46.9 mA/cm² above the band gap of 1.03 eV, of which a film 500 nm thick on a mirror, with no reflection at its front, absorbs 33.7 by direct transitions. With only the radiative loss of a perfect absorber with that gap, a film's efficiency would be 22.5%.", "The remaining notes are on the crystal's structure and ground state.", "The crystal's relaxation moved far from the starting structure.", "The magnetic order is undecided, since the lowest states are too close to rank with confidence.", "The gap depends on the order: in r²SCAN+rVV10 and on the same k-points, another state, with opposed spins and no net moment, has a gap that is 0.09 eV wider.", "In r²SCAN+rVV10, a gap as narrow as this crystal's is often half the real one, or less."]}, "run_times": {"this_property": ["HSE06 single point with band energies (9 atoms, 36 k-points, bands at 9 k-points, spin-polarised): 73 s on 16 vCPUs (Intel Xeon).", "r²SCAN+rVV10 single point with independent-particle optics (9 atoms, 144 k-points, 72-point k-mesh for the optics, 97 bands, k·p interpolation between the k-points, spin-polarised): 68 s on 16 vCPUs (Intel Xeon).", "r²SCAN+rVV10 single point with independent-particle optics (9 atoms, 144 k-points, 1 k-point for the optics, 16 empty bands, spin-polarised): 63 s on 16 vCPUs (Intel Xeon).", "Together these used 54 vCPU-minutes."]}}